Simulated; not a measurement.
{"formula": "SrAu3Ga2", "space_group": "C2/m", "property": "electric field gradients and quadrupole couplings", "method": {"name": "r²SCAN", "program": "dft", "known_error": "These runs use's own PAW data, which differ from the ground state's."}, "notes": ["The gradients are for atoms at rest. Vzz is the tensor's principal value of largest size. A coupling is the size of eQVzz/h, for the isotope's tabulated quadrupole moment Q (Stone, IAEA, INDC(NDS)-0833, 2021). A site's number counts its element's sites in the structure's order.", "Spin–orbit coupling is left out, which can move the gradients at and beside Au. In our tests it moved some heavy elements' by next to nothing, and Bi's in Bi₂Se₃ by over half."], "caution": "Some of these results are doubtful; see the notes after them.", "values": {"sites": {"Sr1": {"Vzz_1e21_V_per_m2": -3.29, "asymmetry": 0.43, "isotope": "87Sr", "quadrupole_coupling_size_MHz": 24.3, "highest_NQR_line_MHz": 3.98}, "Sr2": {"Vzz_1e21_V_per_m2": 2.81, "asymmetry": 0.12, "isotope": "87Sr", "quadrupole_coupling_size_MHz": 20.7, "highest_NQR_line_MHz": 3.45}, "Au1": {"Vzz_1e21_V_per_m2": 13.6, "asymmetry": 0.45, "Vzz_axis": "along b", "isotope": "197Au", "quadrupole_coupling_size_MHz": 180, "highest_NQR_line_MHz": 92.9}, "Au2": {"Vzz_1e21_V_per_m2": 15.6, "asymmetry": 0.05, "Vzz_axis": "at 80° to its shortest bond (to Ga)", "isotope": "197Au", "quadrupole_coupling_size_MHz": 206, "highest_NQR_line_MHz": 103}, "Au3": {"Vzz_1e21_V_per_m2": -13.0, "asymmetry": 0.22, "Vzz_axis": "at 31° to its shortest bond (to Ga)", "isotope": "197Au", "quadrupole_coupling_size_MHz": 172, "highest_NQR_line_MHz": 86.5}, "Au4": {"Vzz_1e21_V_per_m2": -21.8, "asymmetry": 0.67, "Vzz_axis": "towards a neighbouring Au", "isotope": "197Au", "quadrupole_coupling_size_MHz": 288, "highest_NQR_line_MHz": 155}, "Au5": {"Vzz_1e21_V_per_m2": -16.1, "asymmetry": 0.49, "Vzz_axis": "towards a neighbouring Au", "isotope": "197Au", "quadrupole_coupling_size_MHz": 213, "highest_NQR_line_MHz": 111}, "Ga1": {"Vzz_1e21_V_per_m2": -2.98, "asymmetry": 0.09, "isotope": "69Ga", "quadrupole_coupling_size_MHz": 12.3, "highest_NQR_line_MHz": 6.17}, "Ga2": {"Vzz_1e21_V_per_m2": -2.16, "asymmetry": 0.86, "isotope": "69Ga", "quadrupole_coupling_size_MHz": 8.92, "highest_NQR_line_MHz": 4.98}, "Ga3": {"Vzz_1e21_V_per_m2": 4.13, "asymmetry": 0.76, "isotope": "69Ga", "quadrupole_coupling_size_MHz": 17.1, "highest_NQR_line_MHz": 9.32}}}, "structure": {"cell": {"a": 17.197, "b": 4.348, "c": 10.474, "beta": 107.58}, "sites": [["Sr", "2a", 0, 0, 0], ["Sr", "4i", 0.1519, 0, 0.6963], ["Au", "2d", 0, 0.5, 0.5], ["Au", "4i", 0.0485, 0, 0.3284], ["Au", "4i", 0.2223, 0, 0.3819], ["Au", "4i", 0.3376, 0, 0.0492], ["Au", "4i", 0.3711, 0, 0.8063], ["Ga", "4i", 0.2067, 0, 0.1209], ["Ga", "4i", 0.3614, 0, 0.5516], ["Ga", "4i", 0.4744, 0, 0.2348]], "relaxed_in": "r²SCAN", "starting_structure": "a calculated one from the Alexandria database"}, "ground_state": {"method": "r²SCAN", "program": "dft", "energy_above_hull_meV_per_atom": 27, "magnetic_order": "none"}, "notes_on_the_results": {"notes": ["By Löwdin's projections in the DFT code, Au2's d orbitals hold 9.62 electrons, and dxy + dx²−y² − (dxz + dyz)/2 − dz² is −0.09, with z along the axis of Vzz; Au4's d orbitals hold 9.60 electrons, and dxy + dx²−y² − (dxz + dyz)/2 − dz² is +0.03, with z along the axis of Vzz; Au5's d orbitals hold 9.64 electrons, and dxy + dx²−y² − (dxz + dyz)/2 − dz² is +0.05, with z along the axis of Vzz. These counts move charge from anions to cations, so they compare only between sites with like neighbours, and to about 0.03 electron. A positive imbalance makes Vzz more positive, but uneven p orbitals, which aren't counted, often outweigh it.", "The gradient at Au1, Au2, Au3, Au4 and Au5 is less sure than the known error says. Those of linear gold(I) were 11 to 38% too small, and those of square-planar gold(III) up to 1.9 mm/s off, most of all where the measured one is near zero.", "At Sr1, Sr2, Ga1, Ga2 and Ga3, a coarser mesh of k-points may change the gradient by up to a quarter, or by 0.04 × 10²¹ V/m² where it is small.", "Where the asymmetry is near 1, Vzz's sign and axis say little.", "The remaining notes are on the crystal's structure and ground state.", "Another structure of this formula, one built by analogy with a form of SrAu₃Al₂, in space group Pnma, lies 12 meV per atom below the crystal."]}, "run_times": {"this_property": ["r²SCAN single point with electric field gradients (18 atoms, 480 k-points): 61 s on 16 vCPUs (Intel Xeon).", "r²SCAN single point with electric field gradients on a coarser k-mesh as a check (18 atoms, 288 k-points): 4.6 min on 4 vCPUs (Intel Xeon).", "r²SCAN single point (18 atoms, 288 k-points): 41 s on 16 vCPUs (AMD EPYC).", "Together these used 46 vCPU-minutes."]}}